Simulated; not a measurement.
{"series": "Core levels after adsorption of the compounds MF3 on amorphous Al₂O₃ with 7.2 OH per nm²", "what_changes": "the central atom M", "about": "These values are gathered from the members' own records, and the series may have further members that aren't given here. A pair of members is compared in the methods that have both. The methods disagree on it if two put it in opposite orders, each by more than any stated margin, and it's otherwise too close to tell if one is within that margin. Signs are counted likewise. A percentage is null where the mean size is within the margin. Agreement between methods doesn't show that they're right.", "quantities": [{"quantity": "shift of the named atom's line from the free molecule's, in eV", "methods_and_checks": ["Plane-wave PAW DFT in VASP 6.6.1, as the difference of total energies with and without a core hole, corrected on a surface for the hole's periodic images. Each functional takes the same structure, which r²SCAN+rVV10 in our DFT code relaxed, mostly from a learned potential's proposal. Each element's binding energies are tied to one measured line, so the functionals' agreement on their size shows little, and it's their changes between members that test them. The runs have a frozen core, and on our test molecules r²SCAN's 2p shifts of Al, Si, P and S were on average 6 to 7% larger than all-electron PySCF's, by up to 0.6 eV, and some metals' were off by as large a share or more. A small shift whose initial- and final-state parts nearly cancel can be off by a larger one. A member with unlike atoms of an element gives the sort that its note names. Unless the quantity names an element, that atom can be of another element from one member to the next, as the one that binds comes first. Outside metals each face has its own zero, its vacuum level, so a change of binding energy between faces includes that of their potentials, and spectra wouldn't show it as it stands. Members can differ in their site and coverage, and their own records have the known errors."], "members": [{"member": "BF3", "note": "1s of B in BF3, bonded to 3 F, and to O of the surface; counted from free BF3's B bonded to 3 F; its sort is unchecked against measurements", "r²SCAN": -3.22, "HSE06": -3.28, "PBEsol": -3.22}, {"member": "ClF3", "note": "1s of F in ClF3, bonded to Cl, and to Al of the surface; counted from free ClF3's F bonded to Cl (the one at 692.36 eV in r²SCAN, 1.71 Å from its heavy neighbour); its sort is unchecked against measurements", "r²SCAN": -2.55, "HSE06": -2.58, "PBEsol": -2.64}], "agreement": {"margin": 0.1, "all methods": {"on_each_member's_sign": {"agree": 2, "disagree": 0}, "on_each_pair's_order": {"agree": 1, "disagree": 0}}, "HSE06 against r²SCAN": {"on_each_member's_sign": {"agree": 2, "disagree": 0}, "on_each_pair's_order": {"agree": 1, "disagree": 0}, "mean_difference": -0.045, "mean_absolute_difference_as_percent_of_the_mean_size": 1.6, "mean_absolute_difference_in_changes_between_members_as_percent_of_their_mean_size": 4.5}, "PBEsol against r²SCAN": {"on_each_member's_sign": {"agree": 2, "disagree": 0}, "on_each_pair's_order": {"agree": 1, "disagree": 0}, "mean_difference": -0.045, "mean_absolute_difference_as_percent_of_the_mean_size": 1.6, "mean_absolute_difference_in_changes_between_members_as_percent_of_their_mean_size": 13.4}}}, {"quantity": "F 1s binding energy from the clean face's vacuum level, in eV", "methods_and_checks": ["Plane-wave PAW DFT in VASP 6.6.1, as the difference of total energies with and without a core hole, corrected on a surface for the hole's periodic images. Each functional takes the same structure, which r²SCAN+rVV10 in our DFT code relaxed, mostly from a learned potential's proposal. Each element's binding energies are tied to one measured line, so the functionals' agreement on their size shows little, and it's their changes between members that test them. The runs have a frozen core, and on our test molecules r²SCAN's 2p shifts of Al, Si, P and S were on average 6 to 7% larger than all-electron PySCF's, by up to 0.6 eV, and some metals' were off by as large a share or more. A small shift whose initial- and final-state parts nearly cancel can be off by a larger one. A member with unlike atoms of an element gives the sort that its note names. Unless the quantity names an element, that atom can be of another element from one member to the next, as the one that binds comes first. Outside metals each face has its own zero, its vacuum level, so a change of binding energy between faces includes that of their potentials, and spectra wouldn't show it as it stands. Members can differ in their site and coverage, and their own records have the known errors."], "members": [{"member": "BF3", "note": "1s of F in BF3, bonded to B; its sort is unchecked against measurements", "r²SCAN": 691.34, "HSE06": 691.29, "PBEsol": 691.28}, {"member": "ClF3", "note": "1s of F in ClF3, bonded to Cl, and to Al of the surface; its sort is unchecked against measurements", "r²SCAN": 689.8, "HSE06": 689.65, "PBEsol": 689.8}], "agreement": {"margin": 0.1, "all methods": {"on_each_member's_sign": {"agree": 2, "disagree": 0}, "on_each_pair's_order": {"agree": 1, "disagree": 0}}, "HSE06 against r²SCAN": {"on_each_member's_sign": {"agree": 2, "disagree": 0}, "on_each_pair's_order": {"agree": 1, "disagree": 0}, "mean_difference": -0.1, "mean_absolute_difference_as_percent_of_the_mean_size": 0.0, "mean_absolute_difference_in_changes_between_members_as_percent_of_their_mean_size": 6.5}, "PBEsol against r²SCAN": {"on_each_member's_sign": {"agree": 2, "disagree": 0}, "on_each_pair's_order": {"agree": 1, "disagree": 0}, "mean_difference": -0.03, "mean_absolute_difference_as_percent_of_the_mean_size": 0.0, "mean_absolute_difference_in_changes_between_members_as_percent_of_their_mean_size": 3.9}}}, {"quantity": "shift from the substrate's own line, of a surface atom that the species has changed, in eV", "methods_and_checks": ["Plane-wave PAW DFT in VASP 6.6.1, as the difference of total energies with and without a core hole, corrected on a surface for the hole's periodic images. Each functional takes the same structure, which r²SCAN+rVV10 in our DFT code relaxed, mostly from a learned potential's proposal. Each element's binding energies are tied to one measured line, so the functionals' agreement on their size shows little, and it's their changes between members that test them. The runs have a frozen core, and on our test molecules r²SCAN's 2p shifts of Al, Si, P and S were on average 6 to 7% larger than all-electron PySCF's, by up to 0.6 eV, and some metals' were off by as large a share or more. A small shift whose initial- and final-state parts nearly cancel can be off by a larger one. A member with unlike atoms of an element gives the sort that its note names. Unless the quantity names an element, that atom can be of another element from one member to the next, as the one that binds comes first. Outside metals each face has its own zero, its vacuum level, so a change of binding energy between faces includes that of their potentials, and spectra wouldn't show it as it stands. Members can differ in their site and coverage, and their own records have the known errors."], "members": [{"member": "BF3", "note": "1s of surface O bonded to H and Al, and to B of the species; its sort is unchecked against measurements", "r²SCAN": 3.01, "HSE06": 3.03, "PBEsol": 2.9}, {"member": "ClF3", "note": "2p3/2 of surface Al bonded to 5 O, and to F of the species; its sort is unchecked against measurements", "r²SCAN": 0.1, "HSE06": 0.09, "PBEsol": 0.09}], "agreement": {"margin": 0.1, "all methods": {"on_each_member's_sign": {"agree": 1, "disagree": 0, "too_close_to_tell": 1}, "on_each_pair's_order": {"agree": 1, "disagree": 0}}, "HSE06 against r²SCAN": {"on_each_member's_sign": {"agree": 1, "disagree": 0, "too_close_to_tell": 1}, "on_each_pair's_order": {"agree": 1, "disagree": 0}, "mean_difference": 0.005, "mean_absolute_difference_as_percent_of_the_mean_size": 1.0, "mean_absolute_difference_in_changes_between_members_as_percent_of_their_mean_size": 1.0}, "PBEsol against r²SCAN": {"on_each_member's_sign": {"agree": 1, "disagree": 0, "too_close_to_tell": 1}, "on_each_pair's_order": {"agree": 1, "disagree": 0}, "mean_difference": -0.06, "mean_absolute_difference_as_percent_of_the_mean_size": 3.9, "mean_absolute_difference_in_changes_between_members_as_percent_of_their_mean_size": 3.4}}}]}